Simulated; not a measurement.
{"formula": "Ba2YCoO5", "space_group": "P2_1/c", "property": "orbital make-up of the electronic states", "method": {"name": "r²SCAN+U (U = 2.3 eV on Co), with Löwdin's projections of the states", "program": "our DFT code", "known_error": "In our tests on eleven compounds of Cr to Ni, VASP's U, which acts on other orbitals than our DFT code's, gave the d states 1 to 9 points more of the valence edge, in one made the lowest empty state another band's, and moved the d states' centre up by up to 0.4 eV and the anion's p down by up to 0.6 in the five where those were compared, while another choice of orbitals often changes a share by 10 to 60% of itself."}, "notes": ["Our DFT code projects the states on free atoms' orbitals, made orthogonal by Löwdin's method, and our own script averages over energy, so counts and shares are approximate.", "A shell's centre is the mean energy of the middle 80% of its filled states, over all its element's atoms, and its marks are the means around their 10% and 90% points. Its count includes its share of the bonds, so a formally empty shell has one too.", "What a shell has below the lowest energy that is counted, as in the 2s bands of N, O and F, is left out, so its count can be short.", "Energies are from the valence-band top, and states are counted down to −12 eV, or −17 for Ba 5p. A shell may have gaps between its marks, so its centre is a mean and needn't be a level. Weight in a distant band can pull a mark far out, and the centre too.", "The U lowers the filled states of the shell that it acts on and raises the empty ones, so these figures depend on its size.", "The shares of the highest filled and the lowest empty state are means over any states that are degenerate with them. Those within 0.3 eV can differ, since a flatter band nearby can outweigh that state.", "The rest of the states lies in shells that aren't named, such as most elements' outer s, or in no orbital, as between the atoms. Most metals' empty p shells aren't projected on, so their neighbours' counts and shares take in part of that weight.", "The empty d shell of Ba is projected on for the shares, and not for the counts.", "The d shells of Ba and Y are wide enough to take in part of the neighbours' states, so their weight in the filled states can be too high.", "These states are calculated without spin–orbit coupling, which would split Ba 5p.", "The remaining notes are on the crystal's structure and ground state.", "In our tests on oxides, the gap in r²SCAN with a U missed measured ones by 0.5 eV on average, and was about as often too wide as too narrow.", "r²SCAN+U can choose the wrong magnetic order, or give one to a crystal that really has none."], "caution": "The crystal's structure or ground state is in some doubt; see the notes after the results.", "values": {"filled_shells": {"Ba 5p": {"electrons_per_atom": 5.9, "centre_eV": -11.2, "lower_mark_eV": -11.5, "upper_mark_eV": -10.6}, "Y 4d": {"electrons_per_atom": 1.3, "centre_eV": -2.39, "lower_mark_eV": -6.0, "upper_mark_eV": -1.1}, "Co 3d": {"electrons_per_atom": 6.9, "centre_eV": -4.28, "lower_mark_eV": -6.1, "upper_mark_eV": -0.7}, "O 2p": {"electrons_per_atom": 5.2, "centre_eV": -1.9, "lower_mark_eV": -3.8, "upper_mark_eV": -0.6}}, "shares_within_0.3_eV_of_the_valence_band_top_percent": {"O 2p": 66, "Co 3d": 27, "Ba 5d": 2, "Y 4d": 1, "the rest": 3}, "shares_within_0.3_eV_of_the_conduction_band_bottom_percent": {"Co 3d": 77, "O 2p": 17, "Ba 5d": 2, "Y 4d": 2, "the rest": 1}, "shares_of_the_highest_filled_state_percent": {"O 2p": 55, "Co 3d": 38, "Ba 5d": 3, "Y 4d": 1, "the rest": 2}, "shares_of_the_lowest_empty_state_percent": {"Co 3d": 78, "O 2p": 16, "Y 4d": 3, "Ba 5d": 2, "the rest": 1}}, "structure": {"cell": {"a": 7.913, "b": 6.103, "c": 14.521, "beta": 121.57}, "sites": [["Ba", "4e", 0.1118, 0.2423, 0.1174], ["Ba", "4e", 0.3696, 0.738, 0.3601], ["Y", "4e", 0.1336, 0.2462, 0.3714], ["Co", "4e", 0.3464, 0.7393, 0.0924], ["O", "4e", 0.0276, 0.5507, 0.7744], ["O", "4e", 0.1638, 0.7411, 0.6343], ["O", "4e", 0.2555, 0.5349, 0.4856], ["O", "4e", 0.2866, 0.0368, 0.5225], ["O", "4e", 0.384, 0.2364, 0.8306]], "relaxed_in": "r²SCAN+U (U = 2.3 eV on Co)", "starting_structure": "a calculated one from the Materials Project"}, "ground_state": {"method": "r²SCAN+U", "program": "our DFT code", "energy_above_hull_meV_per_atom": 2, "magnetic_order": "antiferromagnetic"}, "notes_on_the_results": {"notes": ["The highest energy at which Ba 5p holds most of the states is −10.85 eV, and the next band begins 4.65 eV above that.", "The remaining notes are on the crystal's structure and ground state.", "The electrons with a U may settle in several states, and this is the lowest that a search found in this cell."]}, "run_times": {"this_property": ["Our DFT code, r²SCAN+U single point with density of states, 2 runs (36 atoms, 48 k-points, 315-point k-mesh for the density of states, spin-polarised): 11 to 16 min each on 16 vCPUs (AMD EPYC).", "Of these, the runs added for the analysis of the shells (methods run: r²SCAN+U) used 4.2 vCPU-hours.", "Of these, the runs added for the analysis of the band edges (methods run: r²SCAN+U) used 3.0 vCPU-hours.", "A calculation may also rest on runs that weren't added for it."]}}